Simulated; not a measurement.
{"formula": "Cd4ZnS5", "space_group": "R3m", "property": "surface energy and band edges", "of": {"face": "(0 1 -1 2)", "terminations": ["Cd, with S at 0.35 Å and Zn at 0.72 Å beneath it as cut", "S, with Cd at 0.35 Å, S at 0.69 Å, Cd at 1.04 Å, S at 1.37 Å, Cd at 1.72 Å and S at 2.12 Å beneath it as cut"]}, "method": {"name": "r²SCAN on a slab", "program": "dft"}, "notes": ["The cut breaks 7.2 Cd–S (2.52 to 2.53 Å) and 1.4 Zn–S (2.44 Å) bonds per nm², for the two new faces together.", "The slab's two sides differ, so its energy and stress are their means, and any pair of numbers is in the order of the terminations.", "The slab is bare and stoichiometric. A learned potential (PET-OMat) chose its cut.", "The remaining notes are on the crystal's structure and ground state.", "The gap in r²SCAN is typically 20 to 30% too narrow, by our tests."], "caution": "Some of these results are doubtful; see the notes after them.", "values": {"mean_surface_energy_J_per_m2": null, "ionisation_energy_eV": null, "electron_affinity_eV": null}, "structure": {"cell": {"a": 4.078, "c": 50.371}, "sites": [["Cd", "3a", 0, 0, 0], ["Cd", "3a", 0, 0, 0.1963], ["Cd", "3a", 0, 0, 0.4019], ["Cd", "3a", 0, 0, 0.5981], ["Zn", "3a", 0, 0, 0.7988], ["S", "3a", 0, 0, 0.0503], ["S", "3a", 0, 0, 0.2465], ["S", "3a", 0, 0, 0.4524], ["S", "3a", 0, 0, 0.6484], ["S", "3a", 0, 0, 0.8449]], "relaxed_in": "r²SCAN", "starting_structure": "a calculated one from the Alexandria database", "slab": {"atoms": 50, "thickness_A": 17.5, "surface_cell": {"a": 4.08, "b": 16.95, "gamma": 90.0}}}, "ground_state": {"method": "r²SCAN", "program": "dft", "energy_above_hull_meV_per_atom": 24, "magnetic_order": "none"}, "notes_on_the_results": {"notes": ["As cut, the slab seems to have an electric field inside, from a polar cut or from charge that passes between its sides, and it wasn't relaxed. Another termination of this face needn't have one. Such a field tilts a slab's levels, and makes its energy depend on its thickness. So its figures are unreliable, and none is given as a value."], "on_the_method": {"known_error": "None applies, since it gives no value."}}, "run_times": {"this_property": ["The learned potential PET-OMat, first guess at the structure, which DFT may not use (10 atoms): 10 s on 4 vCPUs (AMD EPYC).", "The learned potential PET-OMat, screening and relaxations of candidate slabs, 5 runs (at most 128 atoms): from 48 s (1 face) to 3.5 min (14 faces) on 16 vCPUs, summing to 9.1 min.", "r²SCAN relaxation in a fixed cell (50 atoms, 3 k-points, cell with vacuum, 4 steps): 28 s on 16 vCPUs (AMD EPYC).", "r²SCAN relaxation in a fixed cell (80 atoms, 3 k-points, cell with vacuum, 4 steps): 5 s on one H100 GPU.", "r²SCAN single point, 14 runs: from 25 s (50 atoms, 6 k-points, cell with vacuum) to 9.1 min (90 atoms, 32 k-points, cell with vacuum) on 16 vCPUs (AMD EPYC), summing to 42 min.", "r²SCAN single point, 7 runs: from 9 s (10 atoms, 60 k-points) to 4.8 min (80 atoms, 6 k-points, cell with vacuum) on 4 vCPUs, summing to 7.2 min.", "r²SCAN single point, 3 runs (cell with vacuum): from 4 s (80 atoms, 5 k-points) to 13 s (90 atoms, 32 k-points) on one H100 GPU, summing to 23 s.", "r²SCAN single point with band energies (80 atoms, 6 k-points, bands at 17 k-points, cell with vacuum): 8 s on one H100 GPU.", "r²SCAN single point with band energies, 2 runs (10 atoms, bands at 1 k-point): 3 s (25 k-points) and 10 s (49 k-points) on 4 vCPUs (AMD EPYC).", "HSE06 single point (10 atoms, 49 k-points): 13 s on 16 vCPUs (AMD EPYC).", "HSE06 single point (50 atoms, 2 k-points, cell with vacuum): 16 min on 16 vCPUs (AMD EPYC).", "Together these used 19 vCPU-hours and 36 s of an H100.", "These runs were for 8 cuts of its faces together."]}}